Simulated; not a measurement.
{"formula": "CoMn4O8", "space_group": "R-3m", "property": "electric field gradients and quadrupole couplings", "method": {"name": "r²SCAN+U (U = 2.3 eV on Co and 1.7 eV on Mn)", "program": "dft", "known_error": "In our tests on 74 crystals, none a known magnet or with a U, 83 quadrupole couplings lay typically 10% from the measured ones, but small ones can be far off, and in four salts with nearly degenerate d orbitals Fe's Mössbauer splittings were mostly 1.6 to 3 times too large."}, "notes": ["The gradients are for atoms at rest. Vzz is the tensor's principal value of largest size. A coupling is the size of eQVzz/h, for the isotope's tabulated quadrupole moment Q (Stone, IAEA, INDC(NDS)-0833, 2021). A site's number counts its element's sites in the structure's order.", "The gradients are those of the magnetic state, whose order, uneven filling of the orbitals or slight distortion can give a site a gradient or an asymmetry that the structure's symmetry forbids. Where it makes a site's atoms differ, the largest is given. An NQR line leaves out the hyperfine field of that order, which would split it.", "The remaining notes are on the crystal's structure and ground state.", "In our tests on oxides, the gap in r²SCAN with a U missed measured ones by 0.5 eV on average, and was about as often too wide as too narrow.", "r²SCAN+U can choose the wrong magnetic order, or give one to a crystal that really has none."], "caution": "Some of these results are doubtful; see the notes after them.", "values": {"sites": {"Co": {"Vzz_1e21_V_per_m2": 11.5, "asymmetry": 0.0, "Vzz_axis": "along c", "isotope": "59Co", "quadrupole_coupling_size_MHz": 117, "highest_NQR_line_MHz": 25.0}, "Mn1": {"Vzz_1e21_V_per_m2": -4.62, "asymmetry": 0.0, "isotope": "55Mn", "quadrupole_coupling_size_MHz": 36.9, "highest_NQR_line_MHz": 11.1}, "Mn2": {"Vzz_1e21_V_per_m2": 2.9, "asymmetry": 0.45, "isotope": "55Mn", "quadrupole_coupling_size_MHz": 23.2, "highest_NQR_line_MHz": 6.71}, "O1": {"Vzz_1e21_V_per_m2": -3.8, "asymmetry": 0.0, "isotope": "17O", "quadrupole_coupling_size_MHz": 2.35, "highest_NQR_line_MHz": 0.705}, "O2": {"Vzz_1e21_V_per_m2": -3.55, "asymmetry": 0.93, "isotope": "17O", "quadrupole_coupling_size_MHz": 2.2, "highest_NQR_line_MHz": 0.588}}}, "structure": {"cell": {"a": 5.802, "c": 15.534}, "sites": [["Co", "3a", 0, 0, 0], ["Mn", "3b", 0, 0, 0.5], ["Mn", "9e", 0.5, 0, 0], ["O", "6c", 0, 0, 0.2708], ["O", "18h", 0.1535, 0.8465, 0.6013]], "relaxed_in": "r²SCAN+U (U = 2.3 eV on Co and 1.7 eV on Mn)", "starting_structure": "a calculated one from the Alexandria database"}, "ground_state": {"method": "r²SCAN+U", "program": "dft", "energy_above_hull_meV_per_atom": 66, "magnetic_order": "ferrimagnetic"}, "notes_on_the_results": {"notes": ["By Löwdin's projections, Co's d orbitals hold 7.25 electrons, and dxy + dx²−y² − (dxz + dyz)/2 − dz² is +0.36, with z along the axis of Vzz. These counts move charge from anions to cations, so they compare only between sites with like neighbours, and to about 0.03 electron. A positive imbalance makes Vzz more positive, but uneven p orbitals, which aren't counted, often outweigh it.", "Where the asymmetry is near 1, Vzz's sign and axis say little.", "The remaining notes are on the crystal's structure and ground state.", "The electrons with a U may settle in several states, and this is the lowest that a search found in this cell."]}, "run_times": {"this_property": ["r²SCAN+U single point with electric field gradients (13 atoms, 320 k-points, spin-polarised): 40 s on 4 vCPUs (AMD EPYC).", "r²SCAN+U single point (13 atoms, 320 k-points, spin-polarised): 46 s on 4 vCPUs (AMD EPYC).", "Together these used 5.7 vCPU-minutes."]}}